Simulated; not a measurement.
{"formula": "Ni2HfAl", "space_group": "Fm-3m", "property": "a calculation that gave no result", "of": {"calculation": "a search for hops in a learned potential", "settings": {"ion": "Ni", "by": "vacancy"}}, "method": {"name": "a search for hops in a learned potential, for the crystal as relaxed in r²SCAN", "program": "UPET 0.3.1, and the DFT code"}, "notes": ["The remaining notes are on the crystal's structure and ground state.", "A real form can lie above another if it is made at high pressure or temperature. DFT can also misrank two forms, as r²SCAN puts rutile above anatase, and hcp Co above bcc."], "structure": {"cell": {"a": 6.042}, "sites": [["Ni", "8c", 0.25, 0.25, 0.25], ["Hf", "4a", 0, 0, 0], ["Al", "4b", 0.5, 0.5, 0.5]], "relaxed_in": "r²SCAN", "starting_structure": "a calculated one from the Materials Project"}, "ground_state": {"method": "r²SCAN", "program": "dft", "energy_above_hull_meV_per_atom": 17, "magnetic_order": "none"}, "notes_on_the_results": {"notes": ["No barrier is given for Ni by vacancies, since the lowest path that was found between Ni's own sites needs a hop of 3.02 Å, while Al's lie 2.62 Å from them, so that a cycle of jumps through those, which isn't tried, may be lower. So DFT had no sound path to calculate. The search ran in the learned potential PET-MAD, in a supercell of 64 atoms that repeats every 10.5 Å, with the crystal's lattice held. The vacancy and its saddles were then relaxed again in a cell of 256 atoms (17.1 Å), whose energies are given. Energies are counted from the vacancy's lowest form. The hops are one of 3.02 Å along ⟨100⟩, with its saddle at 2.57 eV; one of 4.27 Å along ⟨110⟩, at 3.32 eV. As the potential relaxes them, without DFT, the hops that it followed to a saddle cross the crystal in all three directions at 2.57 eV, which fails a check and may be far off. That figure doesn't count as a value. Every barrier, place, length and energy here, but the perfect crystal's, comes from structures that the learned potential relaxed and DFT didn't. Within one search, any second potential only recalculates the energies, with no atom moved, and its figures aren't given here.", "The remaining notes are on the crystal's structure and ground state.", "The crystal lies 17 meV per atom above another structure of this formula, one from Alexandria in space group P6_3/mmc."]}, "run_times": {"this_calculation": ["The learned potential PET-MAD, relaxations and nudged elastic bands for a vacancy's hops, then single points of the smaller cell in PET-OMat (63 atoms, at least 2 paths, minima and saddles relaxed again with 255 atoms): 2.0 min on 16 vCPUs (AMD EPYC)."]}}